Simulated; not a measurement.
{"formula": "CdZn2O3", "space_group": "Cc", "property": "spontaneous polarisation and its reversal", "method": {"name": "r²SCAN, by the Berry phase along a path from a relaxed non-polar structure, at 0 K", "program": "The DFT code, with our own scripts for that structure, the path, the branch and the barrier", "known_error": "The error of these figures isn't known, since our tests against measurement counted no such run."}, "notes": ["Of six far references that were found, DFT was given only the two that a learned potential, PET-OMat, chose after relaxing each itself. No value here is the potential's.", "References were sought only in the crystal's primitive cell. An antipolar order that needs a larger cell wasn't tried, and could lie far lower, even below the crystal.", "The search can miss a real ferroelectric, as in our tests it did NaNO₂, which reverses by turning its groups.", "The remaining notes are on the crystal's structure and ground state.", "The gap of an oxide of Zn, Cd, In or tetravalent Sn in r²SCAN is often half the real one."], "caution": "Some of these results are doubtful; see the notes after them.", "structure": {"cell": {"a": 5.761, "b": 10.081, "c": 5.713, "beta": 108.58}, "sites": [["Cd", "4a", 0, 0.0876, 0], ["Zn", "4a", 0.0004, 0.4176, 0.0068], ["Zn", "4a", 0.0017, 0.2558, 0.508], ["O", "4a", 0.0987, 0.4189, 0.3716], ["O", "4a", 0.1405, 0.2671, 0.8741], ["O", "4a", 0.1429, 0.0986, 0.403]], "relaxed_in": "r²SCAN", "starting_structure": "a calculated one from the Alexandria database"}, "values": {"spontaneous_polarisation_μC_per_cm2": null, "switching_barrier_upper_bound_meV_per_atom": null, "polar_well_depth_upper_bound_meV_per_atom": null, "ideal_switching_field_upper_bound_MV_per_cm": null}, "ground_state": {"method": "r²SCAN", "program": "dft", "energy_above_hull_meV_per_atom": 47, "magnetic_order": "none"}, "notes_on_the_results": {"notes": ["This run failed a check, so its figures are only in these notes, as calculated, and aren't given as values. The route that was found is so long and so high that it says little of the crystal's own polarisation.", "The polarisation came out as 88.7 μC/cm², along [−0.01 0 −1]. The polarisation is the change from the reference, a non-polar structure halfway to the reversed crystal, on the one branch that the Berry phase follows over 10 points of a path from there to the crystal, which are interpolated and not relaxed. It is the charge that this route carries, and one that moves other atoms, or turns whole molecules, can give another size or the opposite sign.", "Relaxed with its symmetry held, the reference has space group Immm, and came out 73.1 meV per atom above the crystal.", "With its own axes and origin, it has a = 3.088 Å, b = 4.501 Å and c = 9.383 Å, with Cd at 2a (0, 0, 0), Zn at 4i (0, 0, 0.3311), O at 2d (0.5, 0, 0.5) and O at 4j (0.5, 0, 0.1844).", "From the reference to the crystal, the crystal's sites move along the polarisation by Cd +0.76, Zn1 +0.72, Zn2 +0.71, O1 +0.06, O2 +0.05 and O3 −0.11 Å, measured from the mean of the O atoms. The largest shift in any direction is 1.23 Å, of Zn.", "Barrier to reversal: at most 206 meV per atom, at 46% of the way from the crystal to the reference. The points between the two are interpolated and not relaxed, so the hump may be far smaller or absent on a better path, and another route could be easier. Without the hump, the barrier would be the reference's own height.", "Ideal switching field: at most 129 MV/cm, from the path's steepest slope of the energy against the polarisation, with the whole crystal turning over at once. Real crystals switch at far lower fields, by moving the walls between domains, if they don't break down first.", "The path has a gap at every point that was calculated, and the reference's is 0.80 eV.", "Another reference, in space group C2/c, lies 229 meV per atom above the crystal. Its unrelaxed path's barrier is 451 meV per atom. By that route the polarisation would be 81.2 μC/cm² along [0.33 0 1], since other atoms end in other places, and so more or less charge is carried across the crystal.", "The search found only far references, which take a large shear, or a shift of over 1.2 Å for some atom or 0.56 Å as a root mean square. A real crystal may well not switch by so long a route."]}, "run_times": {"this_property": ["The learned potential PET-OMat, screening of polarisation-switching paths (12 atoms, 6 paths): 33 s on 4 vCPUs (AMD EPYC).", "r²SCAN relaxation, 5 runs (12 atoms): from 7 s (108 k-points, 2 steps) to 20 s (5×5×5 k-mesh, 13 steps) on 16 vCPUs (AMD EPYC), summing to 66 s.", "r²SCAN single point, 2 runs: 7 s (6 atoms, 560 k-points) and 17 s (12 atoms, 240 k-points) on 4 vCPUs (AMD EPYC).", "r²SCAN single point with band energies, 3 runs: from 8 s (6 atoms, 320 k-points, bands at 34 k-points) to 21 s (12 atoms, 180 k-points, bands at 22 k-points) on 4 vCPUs (AMD EPYC), summing to 45 s.", "r²SCAN single point with band energies (12 atoms, 180 k-points, bands at 204 k-points): 14 s on 16 vCPUs (AMD EPYC).", "r²SCAN single point with Berry-phase polarisation, 19 runs (12 atoms, 7×7×7 k-mesh): 26 to 59 s each on 16 vCPUs (AMD EPYC), summing to 13 min.", "Together these used 4.0 vCPU-hours."]}}